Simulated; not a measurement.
{"formula": "La2Ni4InAl", "space_group": "P-3m1", "property": "Bader charges", "method": {"name": "r²SCAN, with Bader's analysis of the density", "program": "our DFT code", "known_error": "In our tests on over 100 crystals, our DFT code's and VASP's mean charges of an element differed by 0.01 e in the median, and by about 0.3 e at most, in perchlorates, where our DFT code's match a calculation with all the electrons."}, "notes": ["Sites are numbered by element in the order of the structure's list, and are given only where an element's atoms differ by 0.05 e or more.", "A Bader charge is not an oxidation state: in a salt it's usually smaller, and in an alloy it also counts how the atoms share the space.", "Our own script averages the atoms' charges, and gives any maximum of the density on a bond between two like atoms of a non-metal or metalloid to those atoms.", "Electrons between the atoms, as in an electride, count as an atom's unless the density has a maximum there."], "structure": {"cell": {"a": 4.333, "c": 9.516}, "sites": [["La", "2d", "1/3", "2/3", 0.2555], ["Ni", "2d", "1/3", "2/3", 0.5411], ["Ni", "2d", "1/3", "2/3", 0.954], ["In", "1a", 0, 0, 0], ["Al", "1b", 0, 0, 0.5]], "relaxed_in": "r²SCAN", "starting_structure": "a calculated one from the Open Quantum Materials Database"}, "values": {"mean_charges_e": {"La": 1.39, "Ni": -0.95, "In": -0.08, "Al": 1.08}, "charges_of_unlike_sites_e": {"Ni1": -1.26, "Ni2": -0.64}, "mean_basin_volumes_Å3": {"La": 23.1, "Ni": 18.5, "In": 21.4, "Al": 13.0}}, "ground_state": {"method": "r²SCAN", "program": "our DFT code", "energy_above_hull_meV_per_atom": 74, "magnetic_order": "none"}, "run_times": {"this_property": ["Our DFT code, r²SCAN single point with Bader charges (8 atoms, 576 k-points): 36 s on 4 vCPUs (AMD EPYC)."]}}